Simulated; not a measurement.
{"formula": "Mg2AgAu5", "space_group": "I4/mmm", "property": "optical response and colour of a metal", "method": {"name": "r²SCAN", "program": "dft", "known_error": "In our tests on 21 metals, its reflectance near 633 nm missed the measured one by 4 percentage points in the median, but by 19 to 28 in copper, TiN and AuAl₂, and in an earlier test by 38 in VN."}, "notes": ["The spectrum is that of independent particles, without local fields or spin–orbit coupling. The free electrons' damping isn't calculated, but taken as 0.1 eV. The transitions between bands are smeared by 0.1 eV, and their lifetimes, which would smooth peaks and dips, are left out.", "A reflectance is a flat surface's at normal incidence, and the colour is that of its mirror reflection in daylight. They and ε are means over polarisations. The film is free-standing and has that mean ε, and the sunlight is AM1.5G. The sphere is far smaller than the wavelength, and a value for a range is a mean over photon energy.", "r²SCAN puts the filled d bands of Au too high, so any transitions from them begin too low, in a true metal by some tenths of an eV.", "The lowest plasmon is taken as the first energy at which ε₁ rises through zero with an ε₂ under 2, or under 5 if that zero is sharp."], "structure": {"cell": {"a": 5.865, "c": 8.038}, "sites": [["Mg", "4c", 0, 0.5, 0], ["Ag", "2a", 0, 0, 0], ["Au", "2b", 0, 0, 0.5], ["Au", "8f", 0.25, 0.25, 0.25]], "relaxed_in": "r²SCAN", "starting_structure": "a calculated one from the Alexandria database"}, "values": {"unscreened_plasma_energy_of_free_electrons_eV": 7.74, "least_unscreened_plasma_energy_over_polarisations_eV": 7.53, "polarisation_of_plasmon_and_onset": "none, as they are those of the mean ε", "lowest_plasmon_eV": null, "interband_onset_eV": null, "reflectance_percent": {"450 nm": 61, "550 nm": 63, "633 nm": 76, "650 nm": 79}, "permittivity_at_633_nm": {"ε1": -12, "ε2": 7.0}, "interband_ε2": {"0.5 eV": 56, "0.75 eV": 19, "1 eV": 11, "1.25 eV": 7.2, "1.5 eV": 4.9, "2 eV": 6.5, "3 eV": 6.7, "5 eV": 4.0}, "plasmonic_quality_−ε1/ε2_at_633_nm": 1.7, "colour_CIELAB": {"L*": 85, "a*": 6, "b*": 5, "C*": 7}, "sunlight_absorbed_by_an_opaque_piece_percent": 20, "daylight_through_a_10_nm_film_percent": 40, "width_of_hyperbolic_range_eV": 0.0, "absorption_of_a_small_sphere_in_water_um2_per_um3": {"400 to 700 nm": 26, "700 to 1350 nm": 1.4}, "mean_interband_ε2_from_800_to_2500_nm": 15}, "ground_state": {"method": "r²SCAN", "program": "dft", "energy_above_hull_meV_per_atom": 21, "magnetic_order": "none"}, "notes_on_the_results": {"notes": ["The free electrons' plasma energy is 7.74 eV (7.8 across c and 7.5 along c). The mean ε₁ first rises through zero at 7.31 eV, but with an ε₂ of 2.9 that is too damped to count as a plasmon. With such a loss a zero counts only if its width is under a fifth of its energy, and this one's width is more than that energy. The mean ε has no plasmon up to 20 eV.", "Up to 8 eV, the mean ε₂ of the transitions between bands has a local peak of 9.1 at 2.4 eV. It is already over 1 at 0.3 eV, the lowest energy that is looked at, so no onset is given.", "At 633 nm, depending on the polarisation, it reflects 78% across c and 74% along c, a contrast of 3 points by the unrounded values.", "The absorption of a small sphere of it in water has no strong, clear peak between 0.5 and 5 eV, but rises to 101 μm² per μm³ by 5 eV. The sphere's plasmon needs ε₁ near −3.5 and a small ε₂.", "From 7.05 eV to 7.39 eV, ε₁ is negative for one polarisation and positive for another, and that is the widest of several such stretches. But to count as hyperbolic it has to be larger in size than ε₂ in both, and no such range is 0.05 eV wide. Within that stretch it comes nearest at 7.25 eV, where ε is −0.07 + 2.9i across c and 0.07 + 3.0i along c.", "The remaining notes are on the crystal's structure and ground state.", "The crystal's relaxation began in space group Fmmm with 8 atoms in the primitive cell, and ended within 0.03 Å of the higher symmetry of space group I4/mmm."]}, "run_times": {"this_property": ["r²SCAN single point with independent-particle optics (8 atoms, 432 k-points, 110 bands, k·p interpolation between the k-points): 63 s on 4 vCPUs (AMD EPYC)."]}}